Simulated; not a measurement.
{"formula": "KInSe2", "space_group": "C2/c", "property": "the gap in a hybrid made for molecules, with unscreened exchange at long range", "method": {"name": "a long-range corrected hybrid, starting from the crystal as relaxed in r²SCAN+rVV10", "program": "dft", "settings": {"hybrid": "CAM-B3LYP"}, "run_in": "CAM-B3LYP", "as_run": ["The DFT code calculated the crystal as relaxed in r²SCAN+rVV10, with no atom moved, in CAM-B3LYP, which has 19% exact exchange at short range and 65% at long range, with parameters fitted to molecules."], "in_general": "CAM-B3LYP (Yanai et al., 2004) and LC-ωPBE (Vydrov and Scuseria, 2006) lack a crystal's screening. Spin–orbit coupling and zero-point motion are left out. Allowing for those, in our tests CAM-B3LYP's gaps were 1 to 3 eV too wide in semiconductors and main-group oxides, and LC-ωPBE's 4 to 5, reaching 5 and 7 with partly filled d shells. CAM-B3LYP was within about 1 eV in alkali halides and alkaline-earth fluorides. The DFT code gives the levels and the moments. Our own scripts find the band edges, taking levels between the k-mesh's points from a like hybrid of shorter range."}, "notes": ["The DFT code calculated the crystal as relaxed in r²SCAN+rVV10, with no atom moved, in CAM-B3LYP, which has 19% exact exchange at short range and 65% at long range, with parameters fitted to molecules."], "values": {"band_gap_by_CAM-B3LYP_in_eV": 5.04}, "structure": {"cell": {"a": 11.438, "b": 11.441, "c": 15.463, "beta": 98.7}, "sites": [["K", "8f", 0.0174, 0.1684, 0.3853], ["K", "8f", 0.232, 0.416, 0.1218], ["In", "8f", 0.1019, 0.1977, 0.6515], ["In", "8f", 0.146, 0.4461, 0.8425], ["Se", "4e", 0, 0.4131, 0.25], ["Se", "4e", 0, 0.9402, 0.25], ["Se", "8f", 0.0587, 0.3107, 0.9495], ["Se", "8f", 0.1989, 0.0599, 0.5505], ["Se", "8f", 0.238, 0.1737, 0.2596]], "relaxed_in": "r²SCAN+rVV10", "starting_structure": "a measured one from the Crystallography Open Database"}, "notes_on_the_results": {"notes": ["Band gap (CAM-B3LYP): 5.04 eV, direct, at Γ. r²SCAN+rVV10's own gap is 2.06 eV, and direct."]}, "run_times": {"this_calculation": ["CAM-B3LYP single point (32 atoms, 9 k-points): 2.9 min on 32 vCPUs (AMD EPYC).", "The DFT code, double-range-separated hybrid single point with band energies (32 atoms, 9 k-points, bands at 5 k-points): 9.4 min on 32 vCPUs (AMD EPYC).", "Together these used 6.6 vCPU-hours."]}}